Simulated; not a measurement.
{"layers_of": "CH3C", "formula": "C2H3", "series": "Only the coverage changes.", "face": "Al₃Ta(110)", "about": "Part of a network of reactions for the thermal atomic layer deposition of Al3Ta on itself. The slab was cut from the crystal at rev-vdW-DF2's lattice (a = 3.846, c = 8.550 Å), and is 8.1 Å thick, with its lowest 57% of atoms held and Al outermost. In rev-vdW-DF2 it had the lowest surface energy of 23 endings of 9 low-index faces that aren't polar, each in its smallest cell, at chemical potentials midway between those of the film's equilibria with its two neighbouring solids. In rev-vdW-DF2's tests of this slab with Cl, CO and an adatom, a finer k-mesh than the energies' moved an energy of adsorption by up to 0.01 eV (0.7%), a wider cell (where the site was the same) by 0.01 eV (0.6%), and more held layers by 0.04 eV (2.3%), where the percentages are of those energies' mean size.", "method": "Plane-wave PAW DFT in our DFT code. rev-vdW-DF2 made the structures and vibrations, from starts that learned potentials proposed, and r²SCAN+rVV10, optB88-vdW and RPBE are single points on those structures. optB88-vdW is close kin to rev-vdW-DF2, so their agreement shows little. RPBE has no dispersion, so it binds large fragments too weakly, to the slab and to each other. A star marks what is adsorbed. Energies are electronic, with no zero-point energy unless they say so. PET-MAD ran with D3 dispersion. The slab is Al66Ta18, with its lowest 48 atoms held, in a cell of 1.40 nm² by 25 Å, with a dipole correction. Its k-mesh is 2×2 shifted for structures and 3×3 for energies, which are extrapolated from a Gaussian smearing of 0.2 eV. Each energy had a search for lower electronic states. rev-vdW-DF2's also tested for a magnet, and the other methods have spin only where it found one. Each layer is the lowest that was found with every copy whole and touching the slab, and with no atom of the slab over about 1.8 Å from its site. It has to repeat with the cell, so an order that doesn't fit is missed. Copies may not come within bonding distance, of about 1.25 single bonds, except by metal, Si or B atoms, or as bare P. Nothing here tests a layer against breaking up, or against a compound of the film.", "known_errors": ["Against 9 binding energies of H, O and small molecules on Ru, Rh and Ir, derived from measurements, the mean absolute error was 0.33 eV (29% of the mean size) in rev-vdW-DF2, 0.49 (43%) in r²SCAN+rVV10, 0.33 (29%) in optB88-vdW and 0.29 (25%) in RPBE. In rev-vdW-DF2, all of them were too strong. RPBE's error is mostly that of NH₃ and two alkanes, which it binds too weakly or not at all. In rev-vdW-DF2, 7 differences between them of over 0.2 eV (0.61 on average) were 25% off, and 100% had the right sign. So rev-vdW-DF2 missed our pass mark (0.2 eV and 25%, with differences under 50% off and 85% right in sign). Trends between faces are barely tested. No measured case had a halogen, a precursor or a large ligand, or was on Mo or a compound.", "Against the 7 densest layers seen in vacuum on Ru and Rh, the mean absolute error was 0.10 of a layer (17% of the mean size) in rev-vdW-DF2, 0.14 (23%) in r²SCAN+rVV10, 0.10 (17%) in optB88-vdW and 0.08 (14%) in RPBE. Ours end where one more molecule binds by under 30 kT, partly at assumed temperatures, and Cl's and Br's were 56% and 31% too dense in rev-vdW-DF2, though slow sticking may limit the measured ones. Against 2 measured falls of binding with coverage on Ru, the mean absolute error was 0.18 eV (41% of the mean size) in rev-vdW-DF2, 0.15 (34%) in r²SCAN+rVV10, 0.18 (40%) in optB88-vdW and 0.07 (16%) in RPBE. So rev-vdW-DF2 met our pass mark (20% in the layers, and 0.2 eV and 50% in the falls). No measured case was of a large ligand, or on Mo or a compound.", "For 42 random fragments and faces, a search twice as long from another seed differed by 0.010 eV a copy on average over 216 counts (4% of their mean change with coverage), and 0.24 at worst, where no atom of the slab had moved by over 0.8 Å. Where one had, it was 0.037 eV a copy on average over 69 counts (11% of their mean change with coverage), and 0.23 at worst.", "In 54 random cases with no spin in the narrower cells, VASP's r²SCAN+rVV10 gave the changes in a copy's mean energy with coverage within 0.011 eV of this program's on average (2.4% of their mean size), and 0.05 eV at worst."], "search": "At each count the learned potential PET-MAD began 64 to 96 relaxations, of ordered and random arrangements and of changes to the lowest. Another learned potential also ranked the lowest, with short anneals. DFT relaxed up to 4 of each count, and a lower one may exist.", "reaction": "2 CH4(g) → CH3C* + 2.5 H2(g)", "how_to_read": "A further copy's energy is the mean for those added since the row before. Structures have z from the clean slab's highest atom, and leave out H. Distances between copies leave out H. Only the last listed copy vibrates, with everything else still, and it needn't be a typical one.", "clean_face_in_rev-vdW-DF2": {"sides_Å": [[10.88, 0.0], [-2.72, 12.82]], "repeats_of_its_smallest_cell": 6, "work_function_eV": 4.01, "highest_atoms_Å": "Ta 2.72 0.00 -1.26; Ta 8.16 0.00 -1.26; Ta 5.44 4.28 -1.26; Ta 0.00 4.27 -1.26; Ta 2.72 8.55 -1.26; Ta 8.16 8.55 -1.26; Al 5.44 0.00 -1.05; Al 0.00 0.00 -1.05; Al 8.16 4.28 -1.05; Al 2.72 4.27 -1.05; Al 5.44 8.55 -1.05; Al 0.00 8.55 -1.05; Al 6.80 2.14 0.00; Al 1.36 2.14 0.00; Al -1.36 6.41 0.00; Al 4.08 6.41 0.00; Al 6.80 10.69 0.00; Al 1.36 10.69 0.00; Al 4.08 2.14 0.00; Al 9.52 2.14 0.00; Al 6.80 6.41 0.00; Al 1.36 6.41 0.00; Al 4.08 10.69 0.00; Al -1.36 10.69 0.00"}, "layers": [{"copies": 1, "per_nm²": 0.7, "each_further_copy_eV": {"rev-vdW-DF2": 2.04, "r²SCAN+rVV10": 2.35, "optB88-vdW": 1.98, "RPBE": 2.71, "range": "0.73 eV, 32% of their mean size (0.37 eV without RPBE)", "signs": "agree"}, "in_rev-vdW-DF2": {"copies_by_their_bonds": {"C to 2 Al and 1 Ta": 1}, "bonds_to_the_slab_Å": {"C–Al": "1.97", "C–Ta": "2.23"}, "mean_bader_charge_e": -1.77, "work_function_eV": 4.04, "largest_move_of_a_slab_atom_Å": 0.19, "the_last_copy's_wavenumbers_cm-1": "137 169 243 320 374 474 979 991 1046 1339 1408 1417 2841 2879 2938", "structure_Å": "C 8.16 7.42 0.80; C 8.16 8.03 2.19"}}, {"copies": 4, "per_nm²": 2.9, "each_further_copy_eV": {"rev-vdW-DF2": 2.03, "r²SCAN+rVV10": 2.34, "optB88-vdW": 1.97, "RPBE": 2.73, "range": "0.76 eV, 34% of their mean size (0.37 eV without RPBE)", "signs": "agree"}, "mean_of_all_copies_eV": {"rev-vdW-DF2": 2.03, "r²SCAN+rVV10": 2.34, "optB88-vdW": 1.98, "RPBE": 2.73}, "in_rev-vdW-DF2": {"copies_by_their_bonds": {"C to 2 Al and 1 Ta": 4}, "bonds_to_the_slab_Å": {"C–Al": "1.95 to 1.97", "C–Ta": "2.19 to 2.26"}, "to_the_nearest_other_copy_Å": "4.80 to 5.53", "mean_bader_charge_e": -1.77, "work_function_eV": 4.04, "largest_move_of_a_slab_atom_Å": 0.2, "the_last_copy's_wavenumbers_cm-1": "135 174 240 346 383 477 976 993 1048 1336 1403 1415 2830 2870 2930", "structure_Å": "C 2.70 7.46 0.79; C 2.72 8.04 2.19; C 8.17 7.43 0.82; C 8.14 8.05 2.20; C 8.16 1.12 0.77; C 8.16 0.51 2.16; C 0.00 11.73 0.78; C 0.00 12.33 2.17"}}, {"copies": 6, "per_nm²": 4.3, "each_further_copy_eV": {"rev-vdW-DF2": 2.09, "r²SCAN+rVV10": 2.33, "optB88-vdW": 2.04, "RPBE": 2.8, "range": "0.76 eV, 33% of their mean size (0.29 eV without RPBE)", "signs": "agree"}, "mean_of_all_copies_eV": {"rev-vdW-DF2": 2.05, "r²SCAN+rVV10": 2.34, "optB88-vdW": 2.0, "RPBE": 2.75}, "in_rev-vdW-DF2": {"copies_by_their_bonds": {"C to 2 Al and 1 Ta": 6}, "bonds_to_the_slab_Å": {"C–Al": "1.96", "C–Ta": "2.21"}, "to_the_nearest_other_copy_Å": "3.69", "mean_bader_charge_e": -1.78, "work_function_eV": 3.96, "largest_move_of_a_slab_atom_Å": 0.19, "the_last_copy's_wavenumbers_cm-1": "125 176 219 336 393 492 972 994 1058 1338 1403 1416 2831 2870 2935", "structure_Å": "C 2.62 7.53 0.81; C 2.63 8.11 2.21; C 8.27 9.57 0.81; C 8.26 8.99 2.21; C 2.83 1.02 0.81; C 2.82 0.44 2.21; C 5.55 5.30 0.81; C 5.54 4.72 2.21; C 5.34 11.80 0.81; C 5.35 12.38 2.21; C -0.11 3.26 0.81; C -0.09 3.84 2.21"}}, {"copies": 7, "per_nm²": 5.0, "each_further_copy_eV": {"rev-vdW-DF2": 3.01, "r²SCAN+rVV10": 3.39, "optB88-vdW": 2.99, "RPBE": 4.14, "range": "1.15 eV, 34% of their mean size (0.40 eV without RPBE)", "signs": "agree"}, "mean_of_all_copies_eV": {"rev-vdW-DF2": 2.19, "r²SCAN+rVV10": 2.49, "optB88-vdW": 2.14, "RPBE": 2.95}, "in_rev-vdW-DF2": {"copies_by_their_bonds": {"C to 2 Al and 1 Ta": 5, "C to 3 Al and 1 Ta": 2}, "bonds_to_the_slab_Å": {"C–Al": "1.94 to 2.24", "C–Ta": "2.14 to 2.26"}, "to_the_nearest_other_copy_Å": "3.09 to 4.75", "work_function_eV": 3.91, "largest_move_of_a_slab_atom_Å": 0.2, "the_last_copy_is_bonded": "C to 3 Al and 1 Ta", "the_last_copy's_wavenumbers_cm-1": "138 184 200 336 373 433 980 985 1021 1352 1402 1406 2824 2862 3012", "structure_Å": "C 0.01 13.93 0.83; C 0.01 13.32 2.22; C 8.14 9.63 0.83; C 8.11 9.03 2.21; C 5.43 13.93 0.84; C 5.42 13.32 2.22; C 2.74 9.64 0.83; C 2.76 9.04 2.22; C 1.54 4.42 0.32; C 1.70 4.37 1.85; C 5.44 5.35 0.81; C 5.44 4.77 2.21; C 9.33 4.42 0.32; C 9.17 4.39 1.85"}}, {"copies": 8, "per_nm²": 5.7, "each_further_copy_eV": {"rev-vdW-DF2": 2.38, "r²SCAN+rVV10": 2.54, "optB88-vdW": 2.32, "RPBE": 3.4, "range": "1.08 eV, 41% of their mean size (0.22 eV without RPBE)", "signs": "agree"}, "mean_of_all_copies_eV": {"rev-vdW-DF2": 2.21, "r²SCAN+rVV10": 2.5, "optB88-vdW": 2.16, "RPBE": 3.01}, "in_rev-vdW-DF2": {"copies_by_their_bonds": {"C to 2 Al and 1 Ta": 5, "C to 3 Al and 1 Ta": 2, "C to 3 Al": 1}, "bonds_to_the_slab_Å": {"C–Al": "1.93 to 2.23", "C–Ta": "2.14 to 2.28"}, "to_the_nearest_other_copy_Å": "3.06 to 3.75", "work_function_eV": 3.82, "largest_move_of_a_slab_atom_Å": 0.2, "the_last_copy_is_bonded": "C to 3 Al and 1 Ta", "the_last_copy's_wavenumbers_cm-1": "160 195 212 350 419 436 983 985 1007 1351 1404 1414 2824 2888 3006", "structure_Å": "C 0.00 13.90 0.85; C 0.01 13.29 2.23; C 8.05 9.57 0.78; C 7.62 9.03 2.14; C 5.42 13.92 0.83; C 5.39 13.26 2.19; C 2.82 9.59 0.78; C 3.26 9.07 2.14; C 1.52 4.34 0.33; C 1.68 4.23 1.86; C 5.45 5.31 0.80; C 5.45 4.80 2.23; C 0.01 7.49 0.80; C 0.00 8.38 2.01; C 9.35 4.35 0.32; C 9.15 4.30 1.85"}}, {"copies": 10, "per_nm²": 7.2, "mean_of_all_copies_eV": {"rev-vdW-DF2": 2.33, "r²SCAN+rVV10": 2.59, "optB88-vdW": 2.27, "RPBE": 3.14}, "in_rev-vdW-DF2": {"copies_by_their_bonds": {"C to 2 Al and 1 Ta": 6, "C to 3 Al and 1 Ta": 2, "C to 3 Al": 2}, "bonds_to_the_slab_Å": {"C–Al": "1.92 to 2.18", "C–Ta": "2.08 to 2.20"}, "to_the_nearest_other_copy_Å": "2.86 to 3.30", "work_function_eV": 3.69, "largest_move_of_a_slab_atom_Å": 0.97, "the_last_copy_is_bonded": "C to 3 Al", "the_last_copy's_wavenumbers_cm-1": "209 217 291 358 391 544 958 984 1090 1325 1403 1418 2861 2898 2912", "structure_Å": "C -0.01 5.71 1.22; C 0.00 5.89 2.73; C 0.01 2.84 1.22; C 0.00 2.65 2.73; C 8.25 9.48 0.79; C 8.70 9.01 2.16; C 5.54 11.88 0.79; C 5.98 12.33 2.17; C 2.62 9.50 0.79; C 2.17 9.05 2.17; C -0.09 11.90 0.79; C -0.55 12.36 2.16; C 3.93 4.27 0.29; C 3.69 4.27 1.82; C 6.95 4.28 0.29; C 7.18 4.28 1.82; C 5.43 7.41 0.85; C 5.43 8.32 2.04; C 5.45 1.14 0.85; C 5.44 0.23 2.04"}}, {"copies": 12, "per_nm²": 8.6, "mean_of_all_copies_eV": {"rev-vdW-DF2": 2.56, "r²SCAN+rVV10": 2.82, "optB88-vdW": 2.5, "RPBE": 3.42}, "in_rev-vdW-DF2": {"copies_by_their_bonds": {"C to 2 Al and 1 Ta": 6, "C to 3 Al and 1 Ta": 4, "C to 3 Al": 1, "C to 2 Al": 1}, "bonds_to_the_slab_Å": {"C–Al": "1.91 to 2.29", "C–Ta": "1.97 to 2.62"}, "to_the_nearest_other_copy_Å": "2.87 to 3.28", "work_function_eV": 3.5, "largest_move_of_a_slab_atom_Å": 1.42, "the_last_copy_is_bonded": "C to 2 Al", "the_last_copy's_wavenumbers_cm-1": "179 196 293 318 392 538 906 1009 1085 1330 1411 1422 2867 2908 2910", "structure_Å": "C 2.78 9.27 0.73; C 3.12 8.87 2.14; C 8.10 9.34 0.80; C 7.70 8.83 2.16; C 5.45 11.44 1.35; C 5.54 11.19 2.84; C 7.19 4.54 0.37; C 7.64 4.65 1.87; C 3.57 3.51 0.45; C 3.73 3.88 1.93; C -0.09 7.34 0.89; C -0.06 8.26 2.06; C 5.93 0.90 0.57; C 5.56 0.36 1.95; C 0.82 0.85 0.42; C 0.53 0.32 1.84; C 0.06 11.63 0.90; C 0.15 11.60 2.43; C 8.56 1.62 1.46; C 8.52 1.91 2.94; C 0.18 3.93 0.68; C 0.43 4.15 2.15; C 5.32 6.73 1.54; C 5.31 6.53 3.02"}}, {"copies": 13, "per_nm²": 9.3, "mean_of_all_copies_eV": {"rev-vdW-DF2": 2.66, "r²SCAN+rVV10": 2.9, "optB88-vdW": 2.59, "RPBE": 3.54}, "in_rev-vdW-DF2": {"copies_by_their_bonds": {"C to 3 Al and 1 Ta": 4, "C to 2 Al and 1 Ta": 4, "C to 1 Al; C to 3 Al and 1 Ta": 2, "C to 3 Al": 2, "C to 2 Al": 1}, "bonds_to_the_slab_Å": {"C–Al": "1.90 to 2.54", "C–Ta": "1.96 to 2.65"}, "to_the_nearest_other_copy_Å": "2.80 to 3.24", "work_function_eV": 3.46, "moment_of_the_cell_μB": 0.74, "largest_move_of_a_slab_atom_Å": 1.41, "the_last_copy_is_bonded": "C to 3 Al", "the_last_copy's_wavenumbers_cm-1": "188 249 330 358 489 565 991 999 1005 1358 1438 1458 2897 2938 2949", "structure_Å": "C 7.07 4.51 0.49; C 7.31 5.01 1.96; C 5.97 0.90 0.55; C 5.61 0.33 1.92; C 0.47 3.95 0.60; C 0.60 3.90 2.10; C 8.61 1.76 1.35; C 8.56 2.20 2.80; C 0.13 11.76 0.83; C 0.15 11.85 2.35; C 0.80 0.85 0.37; C 0.44 0.28 1.76; C 5.94 7.87 0.48; C 5.70 8.38 1.88; C -0.18 6.99 1.72; C -0.38 6.88 3.20; C 2.65 9.41 0.81; C 2.37 9.33 2.32; C 5.46 11.53 1.36; C 5.57 11.40 2.87; C 8.27 9.58 0.83; C 8.63 9.14 2.22; C 3.65 3.37 0.58; C 4.22 3.48 2.00; C 2.92 6.25 1.47; C 3.05 6.12 3.00"}}, {"copies": 14, "per_nm²": 10.0, "mean_of_all_copies_eV": {"rev-vdW-DF2": 2.67, "r²SCAN+rVV10": 2.93, "optB88-vdW": 2.6, "RPBE": 3.56}, "in_rev-vdW-DF2": {"copies_by_their_bonds": {"C to 3 Al and 1 Ta": 6, "C to 2 Al and 1 Ta": 6, "C to 2 Al": 2}, "bonds_to_the_slab_Å": {"C–Al": "1.90 to 2.16", "C–Ta": "2.01 to 2.40"}, "to_the_nearest_other_copy_Å": "2.87 to 3.19", "work_function_eV": 3.48, "largest_move_of_a_slab_atom_Å": 1.67, "the_last_copy_is_bonded": "C to 3 Al and 1 Ta", "the_last_copy's_wavenumbers_cm-1": "197 275 303 317 501 633 933 989 1003 1337 1408 1422 2933 2985 3016", "structure_Å": "C 8.28 -0.24 0.76; C 8.15 -0.17 2.29; C 2.85 0.20 0.76; C 2.75 0.11 2.28; C 8.57 3.13 0.56; C 8.22 3.75 1.94; C 3.20 3.38 0.33; C 2.93 3.91 1.74; C 2.59 7.31 1.42; C 2.73 7.19 2.92; C 8.02 7.55 0.90; C 8.13 7.61 2.42; C -2.48 11.10 1.59; C -2.62 11.03 3.09; C 2.94 10.56 1.48; C 3.00 10.77 2.99; C -0.15 5.45 1.39; C -0.07 5.57 2.91; C 5.30 5.33 0.93; C 5.46 5.21 2.43; C 0.26 2.23 1.51; C 0.34 2.01 3.01; C 5.69 1.70 1.61; C 5.58 1.75 3.11; C 5.88 9.42 0.31; C 5.59 8.85 1.71; C 0.37 9.62 0.52; C 0.08 9.04 1.92"}}, {"copies": 18, "per_nm²": 12.9, "mean_of_all_copies_eV": {"rev-vdW-DF2": 3.25, "r²SCAN+rVV10": 3.53, "optB88-vdW": 3.2, "RPBE": 4.29}, "in_rev-vdW-DF2": {"copies_by_their_bonds": {"C to 2 Al and 1 Ta": 12, "C to 2 Al; C to 3 Al and 1 Ta": 6}, "bonds_to_the_slab_Å": {"C–Al": "1.95 to 2.50", "C–Ta": "2.05 to 2.13"}, "to_the_nearest_other_copy_Å": "2.58 to 2.94", "mean_bader_charge_e": -1.76, "work_function_eV": 3.36, "largest_move_of_a_slab_atom_Å": 1.39, "the_last_copy_is_bonded": "C to 2 Al and 1 Ta", "the_last_copy's_wavenumbers_cm-1": "336 363 405 435 522 566 972 1001 1020 1373 1439 1458 2981 3020 3025", "structure_Å": "C 8.44 4.27 0.19; C 8.53 4.27 1.71; C 8.44 12.82 0.19; C 8.53 12.82 1.71; C 3.00 4.27 0.19; C 3.09 4.27 1.71; C 0.28 8.55 0.19; C 0.37 8.55 1.71; C 3.00 12.82 0.19; C 3.09 12.82 1.71; C 5.72 8.54 0.19; C 5.81 8.55 1.71; C 8.64 7.26 1.32; C 8.59 7.15 2.84; C 11.36 2.98 1.32; C 11.31 2.87 2.84; C 3.20 7.26 1.32; C 3.15 7.14 2.84; C 0.48 11.53 1.32; C 0.43 11.42 2.84; C 5.92 2.98 1.32; C 5.87 2.87 2.84; C 5.92 11.53 1.32; C 5.87 11.42 2.84; C 3.20 1.29 1.32; C 3.15 1.40 2.84; C 3.20 9.84 1.32; C 3.15 9.95 2.84; C 8.64 1.29 1.32; C 8.59 1.40 2.84; C 5.92 5.56 1.32; C 5.87 5.67 2.84; C 8.64 9.84 1.32; C 8.59 9.95 2.84; C 0.48 5.56 1.32; C 0.43 5.67 2.84"}}], "denser_layers": "The search stopped once further copies bound over 3.5 eV more weakly than a lone one on PET-MAD. The last rows may lie past any real saturation.", "unevenness": "In rev-vdW-DF2 these counts lie above patches of a thinner and a denser layer: 7 (0.32 eV a cell), 12 (0.39 eV a cell), 13 (0.68 eV a cell). Either the copies gather into islands, or the denser layer rebuilds the face, or the cell or the search missed a lower arrangement.", "lower_structures": ["In rev-vdW-DF2, with 13 in the cell, a start in which one of the slab's atoms left its site ended 1.20 eV a cell lower, so that layer is at best metastable.", "In rev-vdW-DF2, with 14 in the cell, a start in which two copies came within bonding distance ended 2.99 eV a cell lower, so that layer is at best metastable."], "whether_the_methods_agree_on_further_copies": {"margin_eV": 0.05, "on_each_member's_sign": {"agree": 5, "disagree": 0}, "on_each_pair's_order": {"agree": 7, "disagree": 0, "too_close_to_tell": 3}}, "doubts": ["Some of these results are doubtful; see the notes after them."], "notes_on_the_results": {"doubts": ["With 10, 12, 13, 14, 18 in the cell, atoms of the slab move by up to 1.7 Å, which the listed structures don't show. So those energies include a lifting of atoms or a rebuilding of the face, which wasn't searched for itself. They can lie several eV a cell above the lowest, so no further copy's energy is listed between such a row and the next."]}, "run_times": ["a search for a fragment's layers with the learned potential PET-MAD (174 atoms): 7,194 s on 16 vCPUs (AMD EPYC).", "anneals by molecular dynamics, and relaxations with a learned potential, and not DFT, 10 runs (89 to 174 atoms): 105 to 154 s each on one shared H100.", "relaxations with a learned potential, and not DFT, 10 runs (89 to 174 atoms): 1 to 4 s each on one shared H100.", "rev-vdW-DF2 relaxation of a slab in our DFT code, 37 runs (84 to 174 atoms): 35 to 690 s each on 16 vCPUs (AMD EPYC, Intel Xeon).", "rev-vdW-DF2 single point on a slab in our DFT code, with a search for lower electronic states, 12 runs (84 to 174 atoms): 18 to 590 s each on 16 vCPUs (AMD EPYC, Intel Xeon).", "r²SCAN+rVV10 single point on a slab in our DFT code, with a search for lower electronic states, 10 runs (84 to 174 atoms): 126 to 284 s each on 16 vCPUs (AMD EPYC).", "optB88-vdW single point on a slab in our DFT code, with a search for lower electronic states, 10 runs (84 to 174 atoms): 29 to 91 s each on 16 vCPUs (AMD EPYC).", "RPBE single point on a slab in our DFT code, with a search for lower electronic states, 10 runs (84 to 174 atoms): 28 to 72 s each on 16 vCPUs (AMD EPYC).", "rev-vdW-DF2 force constants of an adsorbate by finite differences in our DFT code, 10 runs (89 to 174 atoms): 585 to 893 s each on 16 vCPUs (AMD EPYC).", "r²SCAN+rVV10 single point on a slab in our DFT code, with a search for lower electronic states (149 atoms): 415 s on 32 vCPUs (Intel Xeon).", "optB88-vdW single point on a slab in our DFT code, with a search for lower electronic states (149 atoms): 169 s on 32 vCPUs (AMD EPYC).", "RPBE single point on a slab in our DFT code, with a search for lower electronic states (149 atoms): 128 s on 32 vCPUs (Intel Xeon)."]}